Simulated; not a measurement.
{"formula": "Ba2InGaO5", "space_group": "Imma", "property": "elastic stiffness", "method": {"name": "r²SCAN, from the stresses under strains of about 1% with the atoms relaxed, at 0 K", "program": "dft", "known_error": "In our tests of r²SCAN on semiconductors and insulators without moments, the bulk modulus was typically 6% from the measured one (167 crystals), and the shear modulus 4%, mostly too high (57)."}, "notes": ["The constants are the independent ones, in Voigt's notation, with x along a and y in the plane of a and b.", "The first three moduli are a polycrystal's, as Hill's means of Reuss's and Voigt's bounds, and they give the sound speeds and the Debye temperature. The hydrostatic bulk modulus is a single crystal's, in the limit of zero pressure. The minimum conductivity is Cahill's estimate of what vibrations alone would carry in the same solid fully disordered, at high temperature, and isn't the crystal's.", "An elastically stable crystal can still have unstable vibrations.", "The remaining notes are on the crystal's structure and ground state.", "The gap of an oxide of Zn, Cd, In or tetravalent Sn in r²SCAN is often half the real one."], "values": {"bulk_modulus_GPa": 111, "shear_modulus_GPa": 53.8, "young_modulus_GPa": 139, "poisson_ratio": 0.29, "elastically_stable": true, "elastic_constants_GPa": {"C11": 208, "C12": 59.5, "C13": 70.9, "C22": 158, "C23": 87.2, "C33": 204, "C44": 48.7, "C55": 54.1, "C66": 52.2}, "density_g_per_cm3": 6.33, "hydrostatic_bulk_modulus_GPa": 110, "bulk_modulus_bounds_GPa": [110, 112], "shear_modulus_bounds_GPa": [53.1, 54.5], "universal_anisotropy_index": 0.15, "bulk_over_shear_modulus": 2.06, "young_moduli_along_x_y_z_GPa": [176, 116, 148], "linear_compressibilities_along_x_y_z_per_TPa": [2.92, 4.04, 2.16], "longitudinal_sound_speed_km_per_s": 5.37, "transverse_sound_speed_km_per_s": 2.92, "mean_sound_speed_km_per_s": 3.25, "debye_temperature_K": 387, "minimum_lattice_thermal_conductivity_W_per_m_K": 0.99}, "structure": {"cell": {"a": 5.939, "b": 15.535, "c": 6.136}, "sites": [["Ba", "8h", 0, 0.1191, 0.5057], ["In", "4a", 0, 0, 0], ["Ga", "4e", 0, 0.25, 0.0651], ["O", "4c", 0.25, 0.25, 0.25], ["O", "8g", 0.25, 0.0113, 0.25], ["O", "8h", 0, 0.1459, 0.9296]], "relaxed_in": "r²SCAN", "starting_structure": "a calculated one from the Materials Project"}, "ground_state": {"method": "r²SCAN", "program": "dft", "energy_above_hull_meV_per_atom": 0, "magnetic_order": "none"}, "notes_on_the_results": {"notes": ["The remaining notes are on the crystal's structure and ground state.", "The crystal's relaxation began in space group Ima2 with 18 atoms in the primitive cell, and ended within 0.03 Å of the higher symmetry of space group Imma."]}, "run_times": {"this_property": ["r²SCAN relaxation in a fixed cell for the elastic constants, 5 runs (18 atoms, 64 k-points): from 12 s (1 step) to 77 s (5 steps) on 16 vCPUs (Intel Xeon), summing to 3.9 min.", "r²SCAN relaxation in a fixed cell for the elastic constants, 2 runs (18 atoms, 64 k-points, 5 steps): 91 s to 1.9 min each on 4 vCPUs (Intel Xeon).", "Together these used 75 vCPU-minutes."]}}